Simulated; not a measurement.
{"formula": "BaPdCu2", "space_group": "R3m", "property": "plasma frequency and Fermi velocity", "method": {"name": "r²SCAN", "program": "The DFT code and BoltzTraP2 26.3.1", "known_error": "In our tests on 28 metals, its plasma frequencies missed the measured ones by 13% in the median and were mostly too high, most of all in the magnets Fe and FeSn, at 1.7 and 2.6 times the measured."}, "notes": ["BoltzTraP2 interpolated the bands from 264 irreducible k-points. The sums over the Fermi surface are at 300 K, without spin–orbit coupling. The plasma frequency is Drude's, unscreened. All electrons are taken to have one mean free path λ, which isn't calculated. Correlations that make electrons heavier are left out."], "values": {"plasma_frequency_eV": 4.82, "rms_fermi_velocity_1e5_m_per_s": 6.68, "resistivity_times_mean_free_path_1e-16_ohm_m2": 15.0, "lowest_plasma_frequency_eV": 3.11, "highest_plasma_frequency_eV": 5.48, "resistivity_times_mean_free_path_along_best_axis_1e-16_ohm_m2": 12.0, "resistivity_times_mean_free_path_along_worst_axis_1e-16_ohm_m2": 31.1}, "structure": {"cell": {"a": 4.34, "c": 16.319}, "sites": [["Ba", "3a", 0, 0, 0], ["Pd", "3a", 0, 0, 0.1902], ["Cu", "3a", 0, 0, 0.4983], ["Cu", "3a", 0, 0, 0.8142]], "relaxed_in": "r²SCAN", "starting_structure": "a calculated one from the Alexandria database"}, "ground_state": {"method": "r²SCAN", "program": "dft", "energy_above_hull_meV_per_atom": 59, "magnetic_order": "none"}, "notes_on_the_results": {"notes": ["The plasma frequency is 5.48 eV in the ab plane and 3.11 along c, with a root mean square of 4.82. On their own k-mesh, these sums have 0.44 states per eV and atom at the Fermi level.", "The resistivity times λ is 12.0 × 10⁻¹⁶ Ω m² in the ab plane and 31.1 along c, with a harmonic mean of 15.0."]}, "run_times": {"this_property": ["r²SCAN single point with band energies, 3 runs (4 atoms, 675 k-points): from 14 s (bands at 101 k-points) to 33 s (bands at 264 k-points) on 4 vCPUs (AMD EPYC), summing to 78 s.", "BoltzTraP2, band interpolation and Boltzmann transport, 2 runs (4 atoms, 3 bands): 10 s (264 irreducible k-points) and 11 s (101 irreducible k-points) on 4 vCPUs (AMD EPYC).", "Together these used 6.6 vCPU-minutes."]}}